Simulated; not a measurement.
{"formula": "K2SnBr6", "space_group": "P2_1/c", "property": "Bader charges", "method": {"name": "r²SCAN+rVV10, with Bader's analysis of the density", "program": "our DFT code", "known_error": "In our tests on over 100 crystals, our DFT code's and VASP's mean charges of an element differed by 0.01 e in the median, and by about 0.3 e at most, in perchlorates, where our DFT code's match a calculation with all the electrons."}, "notes": ["A Bader charge is not an oxidation state: in a salt it's usually smaller, and in an alloy it also counts how the atoms share the space.", "Our own script averages the atoms' charges, and gives any maximum of the density on a bond between two like atoms of a non-metal or metalloid to those atoms.", "The values leave out spin–orbit coupling.", "The remaining notes are on the crystal's structure and ground state.", "The gap of a halide in r²SCAN+rVV10 is typically 25 to 35% too narrow, by our tests."], "values": {"mean_charges_e": {"K": 0.86, "Sn": 1.79, "Br": -0.59}, "mean_basin_volumes_Å3": {"K": 22.1, "Sn": 14.5, "Br": 38.1}}, "structure": {"cell": {"a": 7.323, "b": 7.514, "c": 12.715, "beta": 124.64}, "sites": [["K", "4e", 0.2707, 0.0627, 0.7513], ["Sn", "2a", 0, 0, 0], ["Br", "4e", 0.1777, 0.0023, 0.2458], ["Br", "4e", 0.2286, 0.7123, 0.0296], ["Br", "4e", 0.3253, 0.2001, 0.0362]], "relaxed_in": "r²SCAN+rVV10", "starting_structure": "a calculated one from the Materials Project"}, "ground_state": {"method": "r²SCAN+rVV10", "program": "our DFT code", "energy_above_hull_meV_per_atom": 0, "magnetic_order": "none"}, "run_times": {"this_property": ["Our DFT code, r²SCAN+rVV10 single point with Bader charges (18 atoms, 72 k-points): 15 s on 16 vCPUs (AMD EPYC)."]}}